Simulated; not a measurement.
{"series": "Cl atoms in place of O in amorphous In–Ga oxide (In:Ga = 1:1)", "what_changes": "the site, named by the metals about the O that was taken out", "about": "These values are gathered from the members' own records, and the series may have further members that aren't given here. A pair of members is compared in the methods that have both. The methods disagree on it if two put it in opposite orders, each by more than any stated margin, and it's otherwise too close to tell if one is within that margin. Signs are counted likewise. A percentage is null where the mean size is within the margin. Agreement between methods doesn't show that they're right.", "quantities": [{"quantity": "the level (+1/−1) from the conduction edge, in eV", "methods_and_checks": ["Plane-wave PAW DFT in our DFT code, in periodic amorphous cells of about 72 metal atoms that a learned potential quenched and r²SCAN relaxed. r²SCAN found the structures, and the hybrids are single points there. DD-PBE0 has 1/ε∞ of exact exchange, and HISS is a double range-separated hybrid. Each site is an O that was chosen at random, apart from its cell's others. \"HSE06, relaxed\" is no single point, but has each structure converged again in HSE06. At each charge DFT relaxed starting structures about the site. Where a first round of those gave a form of the wanted sort, with an even number of electrons, a learned potential proposed more. The lowest form of that sort was taken, which needn't be the lowest in the cell. Where hops were searched, it then settled, step by step, into any lower minimum that it reaches with its charge kept, either over less than 0.2 eV or, if that minimum is no hop away, by a way no higher than its lowest hop. The film wasn't annealed about it. At +1 it's the ion Cl⁻ at the chosen O's site, or within 2.5 Å of it. At −1, r²SCAN searched for a form that traps two further electrons on metals, of which one lies within 4.2 Å of that site or of the ion. Where there is none, or the level (+1/−1) lies over the conduction edge, it's a shallow donor as far as this search shows, and any such trap is at most metastable. Its starts had the ion at or beside its site, so that form and level are for an ion that has had no time to diffuse away. Parting into a neutral vacancy and a distant ion is often lower, and is estimated apart, where both were calculated. That adds the vacancy's formation energy to that of the added ion that is its cell's lowest in r²SCAN, with no interaction or barrier. Charge 0 wasn't searched, since all three traps of one electron that we tested gave it to the band in a larger cell. A formation energy has the Fermi level at the same method's conduction edge, counts Cl from ½Cl₂ and O from ½O₂ at rest, and has Kumagai and Oba's correction for a charge's images. A level (q/q′) is the Fermi level at which those charges' lowest forms tie. Unless they say otherwise, levels are counted from the same method's conduction edge in the perfect cell, with its atoms at rest, so a positive one is in the band. The valence edge is that cell's highest filled level, and a level under it means that the holes would rather be in the band. Two charges' forms may lie at different places, and what is calculated from both then includes the energy of that move. A site that has no such form, as one that traps nothing, has no value. At 30 sites of ten such defects in three compositions, r²SCAN's search was repeated with up to twice the starts and other random shakes. Of their 55 forms, 51 kept their energy within 0.05 eV. The other four differed by 0.3 to 0.5 eV (20 to 35% of r²SCAN's mean gap), two each way, so a search can miss a lower form. The two that fell were among the five traps beside F or Cl, so the level (+1/−1) may well be too high, there by 0.15 eV. In cells four times as large, relaxed again in r²SCAN at the lower cutoff and with no new search, 55 formation energies moved by 0.13 eV, and 39 levels by 0.12 (root mean squares; both about 9% of that gap). Those of charged added O, of two holes and of two trapped electrons moved by up to 0.5. At the same structures, 16 r²SCAN levels differed in VASP by 0.04 eV, and 47 formation energies by 0.08 (root mean squares; 3 and 6% of that gap). At 15 sites this defect's formation energy at +1 was higher there, by 0.13 eV (9%) on average, for a reason that we haven't traced. From each method's conduction edge, 27 two-electron levels of added O, and of N, F or Cl in an O's place, lay on average 0.60 eV higher in r²SCAN than in the RPA with G₀W₀'s edge, and 0.42 higher in HSE06 (20 and 14% of G₀W₀'s gap). DD-PBE0's and HISS's differed from the RPA's by 2 and 4% of it (root mean squares). No energy or level of this defect in an amorphous film was compared with a measurement, so those and their trends with composition are unchecked. In crystals, the enthalpies of making ZnCl₂, GaCl₃ and InCl₃ from their metals' oxides and Cl₂, with O₂ given off, were compared with measured ones, at 298 K and with r²SCAN's harmonic modes. HSE06's were 0.06 eV off for each Cl (a root mean square; 25% of these small enthalpies), within our bar of 0.2 eV, r²SCAN's 28%, DD-PBE0's 24% and HISS's 9%. HSE06's changes between metals were off by 12% of the measured changes, within our bar of 50%. None has dispersion, which would lower these open crystals, so errors may cancel there. HSE06's gap of amorphous InGaZnO₄ is 21% under measured ones, and DD-PBE0's and HISS's are 8 to 9% over."], "members": [{"member": "cell 1, site 140 (InGa2)", "note": "Its charges' forms lie 5.3 Å apart. One of its forms is shallow in r²SCAN.", "HSE06": 1.09, "HSE06, relaxed": 1.04}, {"member": "cell 2, site 133 (InGa2)", "note": "A form of it settled lower while its hops were searched.", "r²SCAN": 1.03, "HSE06": 0.79, "HSE06, relaxed": 0.75}, {"member": "cell 3, site 111 (InGa2)", "r²SCAN": 0.81, "HSE06": 0.66, "HSE06, relaxed": 0.61}, {"member": "cell 4, site 131 (In2Ga)", "note": "A form of it settled lower while its hops were searched.", "r²SCAN": 0.95, "HSE06": 0.77, "HSE06, relaxed": 0.74}, {"member": "cell 5, site 122 (In2Ga2)", "note": "One of its forms is shallow in r²SCAN.", "HSE06, relaxed": 1.14}, {"member": "cell 6, site 79 (In3Ga)", "note": "Its charges' forms lie 3.6 Å apart.", "r²SCAN": 0.32, "HSE06": 0.12, "HSE06, relaxed": 0.07}, {"member": "cell 7, site 116 (Ga3)", "note": "A form of it settled lower while its hops were searched.", "HSE06": 0.91, "HSE06, relaxed": 0.88}, {"member": "cell 8, site 73 (In2Ga)", "note": "One of its forms is shallow in r²SCAN.", "HSE06": 0.93, "HSE06, relaxed": 0.88}]}, {"quantity": "the formation energy at charge +1, in eV", "methods_and_checks": ["Plane-wave PAW DFT in our DFT code, in periodic amorphous cells of about 72 metal atoms that a learned potential quenched and r²SCAN relaxed. r²SCAN found the structures, and the hybrids are single points there. DD-PBE0 has 1/ε∞ of exact exchange, and HISS is a double range-separated hybrid. Each site is an O that was chosen at random, apart from its cell's others. \"HSE06, relaxed\" is no single point, but has each structure converged again in HSE06. At each charge DFT relaxed starting structures about the site. Where a first round of those gave a form of the wanted sort, with an even number of electrons, a learned potential proposed more. The lowest form of that sort was taken, which needn't be the lowest in the cell. Where hops were searched, it then settled, step by step, into any lower minimum that it reaches with its charge kept, either over less than 0.2 eV or, if that minimum is no hop away, by a way no higher than its lowest hop. The film wasn't annealed about it. At +1 it's the ion Cl⁻ at the chosen O's site, or within 2.5 Å of it. At −1, r²SCAN searched for a form that traps two further electrons on metals, of which one lies within 4.2 Å of that site or of the ion. Where there is none, or the level (+1/−1) lies over the conduction edge, it's a shallow donor as far as this search shows, and any such trap is at most metastable. Its starts had the ion at or beside its site, so that form and level are for an ion that has had no time to diffuse away. Parting into a neutral vacancy and a distant ion is often lower, and is estimated apart, where both were calculated. That adds the vacancy's formation energy to that of the added ion that is its cell's lowest in r²SCAN, with no interaction or barrier. Charge 0 wasn't searched, since all three traps of one electron that we tested gave it to the band in a larger cell. A formation energy has the Fermi level at the same method's conduction edge, counts Cl from ½Cl₂ and O from ½O₂ at rest, and has Kumagai and Oba's correction for a charge's images. A level (q/q′) is the Fermi level at which those charges' lowest forms tie. Unless they say otherwise, levels are counted from the same method's conduction edge in the perfect cell, with its atoms at rest, so a positive one is in the band. The valence edge is that cell's highest filled level, and a level under it means that the holes would rather be in the band. Two charges' forms may lie at different places, and what is calculated from both then includes the energy of that move. A site that has no such form, as one that traps nothing, has no value. At 30 sites of ten such defects in three compositions, r²SCAN's search was repeated with up to twice the starts and other random shakes. Of their 55 forms, 51 kept their energy within 0.05 eV. The other four differed by 0.3 to 0.5 eV (20 to 35% of r²SCAN's mean gap), two each way, so a search can miss a lower form. The two that fell were among the five traps beside F or Cl, so the level (+1/−1) may well be too high, there by 0.15 eV. In cells four times as large, relaxed again in r²SCAN at the lower cutoff and with no new search, 55 formation energies moved by 0.13 eV, and 39 levels by 0.12 (root mean squares; both about 9% of that gap). Those of charged added O, of two holes and of two trapped electrons moved by up to 0.5. At the same structures, 16 r²SCAN levels differed in VASP by 0.04 eV, and 47 formation energies by 0.08 (root mean squares; 3 and 6% of that gap). At 15 sites this defect's formation energy at +1 was higher there, by 0.13 eV (9%) on average, for a reason that we haven't traced. From each method's conduction edge, 27 two-electron levels of added O, and of N, F or Cl in an O's place, lay on average 0.60 eV higher in r²SCAN than in the RPA with G₀W₀'s edge, and 0.42 higher in HSE06 (20 and 14% of G₀W₀'s gap). DD-PBE0's and HISS's differed from the RPA's by 2 and 4% of it (root mean squares). No energy or level of this defect in an amorphous film was compared with a measurement, so those and their trends with composition are unchecked. In crystals, the enthalpies of making ZnCl₂, GaCl₃ and InCl₃ from their metals' oxides and Cl₂, with O₂ given off, were compared with measured ones, at 298 K and with r²SCAN's harmonic modes. HSE06's were 0.06 eV off for each Cl (a root mean square; 25% of these small enthalpies), within our bar of 0.2 eV, r²SCAN's 28%, DD-PBE0's 24% and HISS's 9%. HSE06's changes between metals were off by 12% of the measured changes, within our bar of 50%. None has dispersion, which would lower these open crystals, so errors may cancel there. HSE06's gap of amorphous InGaZnO₄ is 21% under measured ones, and DD-PBE0's and HISS's are 8 to 9% over."], "members": [{"member": "cell 1, site 140 (InGa2)", "note": "Its own metals are In2Ga.", "r²SCAN": 1.78, "HSE06": 1.89, "HSE06, relaxed": 1.94}, {"member": "cell 2, site 133 (InGa2)", "note": "Its own metals are In2Ga2. A form of it settled lower while its hops were searched.", "r²SCAN": 2.06, "HSE06": 2.43, "HSE06, relaxed": 2.45}, {"member": "cell 3, site 111 (InGa2)", "note": "Its own metals are InGa.", "r²SCAN": 1.95, "HSE06": 2.21, "HSE06, relaxed": 2.25}, {"member": "cell 4, site 131 (In2Ga)", "note": "Its own metals are In2. A form of it settled lower while its hops were searched.", "r²SCAN": 1.17, "HSE06": 1.46, "HSE06, relaxed": 1.47}, {"member": "cell 5, site 122 (In2Ga2)", "r²SCAN": 1.56, "HSE06": 1.77, "HSE06, relaxed": 1.82}, {"member": "cell 6, site 79 (In3Ga)", "note": "Its own metals are In3.", "r²SCAN": 2.25, "HSE06": 2.49, "HSE06, relaxed": 2.54}, {"member": "cell 7, site 116 (Ga3)", "note": "Its own metals are Ga2. A form of it settled lower while its hops were searched.", "r²SCAN": 1.87, "HSE06": 2.17, "HSE06, relaxed": 2.17}, {"member": "cell 8, site 73 (In2Ga)", "r²SCAN": 1.72, "HSE06": 1.98, "HSE06, relaxed": 2.02}], "agreement": {"margin": 0.05, "all methods": {"on_each_member's_sign": {"agree": 8, "disagree": 0}, "on_each_pair's_order": {"agree": 24, "disagree": 2, "too_close_to_tell": 2}}, "HSE06 against r²SCAN": {"on_each_member's_sign": {"agree": 8, "disagree": 0}, "on_each_pair's_order": {"agree": 26, "disagree": 1, "too_close_to_tell": 1}, "mean_difference": 0.255, "mean_absolute_difference_as_percent_of_the_mean_size": 14.2, "mean_absolute_difference_in_changes_between_members_as_percent_of_their_mean_size": 22.3}, "HSE06, relaxed against r²SCAN": {"on_each_member's_sign": {"agree": 8, "disagree": 0}, "on_each_pair's_order": {"agree": 27, "disagree": 1}, "mean_difference": 0.287, "mean_absolute_difference_as_percent_of_the_mean_size": 16.0, "mean_absolute_difference_in_changes_between_members_as_percent_of_their_mean_size": 17.0}}}, {"quantity": "the formation energy at charge −1, in eV", "methods_and_checks": ["Plane-wave PAW DFT in our DFT code, in periodic amorphous cells of about 72 metal atoms that a learned potential quenched and r²SCAN relaxed. r²SCAN found the structures, and the hybrids are single points there. DD-PBE0 has 1/ε∞ of exact exchange, and HISS is a double range-separated hybrid. Each site is an O that was chosen at random, apart from its cell's others. \"HSE06, relaxed\" is no single point, but has each structure converged again in HSE06. At each charge DFT relaxed starting structures about the site. Where a first round of those gave a form of the wanted sort, with an even number of electrons, a learned potential proposed more. The lowest form of that sort was taken, which needn't be the lowest in the cell. Where hops were searched, it then settled, step by step, into any lower minimum that it reaches with its charge kept, either over less than 0.2 eV or, if that minimum is no hop away, by a way no higher than its lowest hop. The film wasn't annealed about it. At +1 it's the ion Cl⁻ at the chosen O's site, or within 2.5 Å of it. At −1, r²SCAN searched for a form that traps two further electrons on metals, of which one lies within 4.2 Å of that site or of the ion. Where there is none, or the level (+1/−1) lies over the conduction edge, it's a shallow donor as far as this search shows, and any such trap is at most metastable. Its starts had the ion at or beside its site, so that form and level are for an ion that has had no time to diffuse away. Parting into a neutral vacancy and a distant ion is often lower, and is estimated apart, where both were calculated. That adds the vacancy's formation energy to that of the added ion that is its cell's lowest in r²SCAN, with no interaction or barrier. Charge 0 wasn't searched, since all three traps of one electron that we tested gave it to the band in a larger cell. A formation energy has the Fermi level at the same method's conduction edge, counts Cl from ½Cl₂ and O from ½O₂ at rest, and has Kumagai and Oba's correction for a charge's images. A level (q/q′) is the Fermi level at which those charges' lowest forms tie. Unless they say otherwise, levels are counted from the same method's conduction edge in the perfect cell, with its atoms at rest, so a positive one is in the band. The valence edge is that cell's highest filled level, and a level under it means that the holes would rather be in the band. Two charges' forms may lie at different places, and what is calculated from both then includes the energy of that move. A site that has no such form, as one that traps nothing, has no value. At 30 sites of ten such defects in three compositions, r²SCAN's search was repeated with up to twice the starts and other random shakes. Of their 55 forms, 51 kept their energy within 0.05 eV. The other four differed by 0.3 to 0.5 eV (20 to 35% of r²SCAN's mean gap), two each way, so a search can miss a lower form. The two that fell were among the five traps beside F or Cl, so the level (+1/−1) may well be too high, there by 0.15 eV. In cells four times as large, relaxed again in r²SCAN at the lower cutoff and with no new search, 55 formation energies moved by 0.13 eV, and 39 levels by 0.12 (root mean squares; both about 9% of that gap). Those of charged added O, of two holes and of two trapped electrons moved by up to 0.5. At the same structures, 16 r²SCAN levels differed in VASP by 0.04 eV, and 47 formation energies by 0.08 (root mean squares; 3 and 6% of that gap). At 15 sites this defect's formation energy at +1 was higher there, by 0.13 eV (9%) on average, for a reason that we haven't traced. From each method's conduction edge, 27 two-electron levels of added O, and of N, F or Cl in an O's place, lay on average 0.60 eV higher in r²SCAN than in the RPA with G₀W₀'s edge, and 0.42 higher in HSE06 (20 and 14% of G₀W₀'s gap). DD-PBE0's and HISS's differed from the RPA's by 2 and 4% of it (root mean squares). No energy or level of this defect in an amorphous film was compared with a measurement, so those and their trends with composition are unchecked. In crystals, the enthalpies of making ZnCl₂, GaCl₃ and InCl₃ from their metals' oxides and Cl₂, with O₂ given off, were compared with measured ones, at 298 K and with r²SCAN's harmonic modes. HSE06's were 0.06 eV off for each Cl (a root mean square; 25% of these small enthalpies), within our bar of 0.2 eV, r²SCAN's 28%, DD-PBE0's 24% and HISS's 9%. HSE06's changes between metals were off by 12% of the measured changes, within our bar of 50%. None has dispersion, which would lower these open crystals, so errors may cancel there. HSE06's gap of amorphous InGaZnO₄ is 21% under measured ones, and DD-PBE0's and HISS's are 8 to 9% over."], "members": [{"member": "cell 1, site 140 (InGa2)", "note": "Its own metals are In2Ga. One of its forms is shallow in r²SCAN.", "HSE06": 4.07, "HSE06, relaxed": 4.03}, {"member": "cell 2, site 133 (InGa2)", "note": "Its own metals are In2Ga2. ", "r²SCAN": 4.12, "HSE06": 4.01, "HSE06, relaxed": 3.96}, {"member": "cell 3, site 111 (InGa2)", "note": "Its own metals are In3.", "r²SCAN": 3.57, "HSE06": 3.53, "HSE06, relaxed": 3.48}, {"member": "cell 4, site 131 (In2Ga)", "note": "Its own metals are In2.", "r²SCAN": 3.06, "HSE06": 3.0, "HSE06, relaxed": 2.95}, {"member": "cell 5, site 122 (In2Ga2)", "note": "One of its forms is shallow in r²SCAN.", "HSE06, relaxed": 4.1}, {"member": "cell 6, site 79 (In3Ga)", "note": "Its own metals are In3.", "r²SCAN": 2.89, "HSE06": 2.72, "HSE06, relaxed": 2.69}, {"member": "cell 7, site 116 (Ga3)", "note": "Its own metals are In3.", "r²SCAN": 4.0, "HSE06": 4.0, "HSE06, relaxed": 3.92}, {"member": "cell 8, site 73 (In2Ga)", "note": "One of its forms is shallow in r²SCAN.", "HSE06": 3.83, "HSE06, relaxed": 3.78}]}, {"quantity": "the Fermi level at which the ion at charge +1 would take two electrons and part into a neutral vacancy and a distant ion, from the conduction edge, in eV", "methods_and_checks": ["Plane-wave PAW DFT in our DFT code, in periodic amorphous cells of about 72 metal atoms that a learned potential quenched and r²SCAN relaxed. r²SCAN found the structures, and the hybrids are single points there. DD-PBE0 has 1/ε∞ of exact exchange, and HISS is a double range-separated hybrid. Each site is an O that was chosen at random, apart from its cell's others. \"HSE06, relaxed\" is no single point, but has each structure converged again in HSE06. At each charge DFT relaxed starting structures about the site. Where a first round of those gave a form of the wanted sort, with an even number of electrons, a learned potential proposed more. The lowest form of that sort was taken, which needn't be the lowest in the cell. Where hops were searched, it then settled, step by step, into any lower minimum that it reaches with its charge kept, either over less than 0.2 eV or, if that minimum is no hop away, by a way no higher than its lowest hop. The film wasn't annealed about it. At +1 it's the ion Cl⁻ at the chosen O's site, or within 2.5 Å of it. At −1, r²SCAN searched for a form that traps two further electrons on metals, of which one lies within 4.2 Å of that site or of the ion. Where there is none, or the level (+1/−1) lies over the conduction edge, it's a shallow donor as far as this search shows, and any such trap is at most metastable. Its starts had the ion at or beside its site, so that form and level are for an ion that has had no time to diffuse away. Parting into a neutral vacancy and a distant ion is often lower, and is estimated apart, where both were calculated. That adds the vacancy's formation energy to that of the added ion that is its cell's lowest in r²SCAN, with no interaction or barrier. Charge 0 wasn't searched, since all three traps of one electron that we tested gave it to the band in a larger cell. A formation energy has the Fermi level at the same method's conduction edge, counts Cl from ½Cl₂ and O from ½O₂ at rest, and has Kumagai and Oba's correction for a charge's images. A level (q/q′) is the Fermi level at which those charges' lowest forms tie. Unless they say otherwise, levels are counted from the same method's conduction edge in the perfect cell, with its atoms at rest, so a positive one is in the band. The valence edge is that cell's highest filled level, and a level under it means that the holes would rather be in the band. Two charges' forms may lie at different places, and what is calculated from both then includes the energy of that move. A site that has no such form, as one that traps nothing, has no value. At 30 sites of ten such defects in three compositions, r²SCAN's search was repeated with up to twice the starts and other random shakes. Of their 55 forms, 51 kept their energy within 0.05 eV. The other four differed by 0.3 to 0.5 eV (20 to 35% of r²SCAN's mean gap), two each way, so a search can miss a lower form. The two that fell were among the five traps beside F or Cl, so the level (+1/−1) may well be too high, there by 0.15 eV. In cells four times as large, relaxed again in r²SCAN at the lower cutoff and with no new search, 55 formation energies moved by 0.13 eV, and 39 levels by 0.12 (root mean squares; both about 9% of that gap). Those of charged added O, of two holes and of two trapped electrons moved by up to 0.5. At the same structures, 16 r²SCAN levels differed in VASP by 0.04 eV, and 47 formation energies by 0.08 (root mean squares; 3 and 6% of that gap). At 15 sites this defect's formation energy at +1 was higher there, by 0.13 eV (9%) on average, for a reason that we haven't traced. From each method's conduction edge, 27 two-electron levels of added O, and of N, F or Cl in an O's place, lay on average 0.60 eV higher in r²SCAN than in the RPA with G₀W₀'s edge, and 0.42 higher in HSE06 (20 and 14% of G₀W₀'s gap). DD-PBE0's and HISS's differed from the RPA's by 2 and 4% of it (root mean squares). No energy or level of this defect in an amorphous film was compared with a measurement, so those and their trends with composition are unchecked. In crystals, the enthalpies of making ZnCl₂, GaCl₃ and InCl₃ from their metals' oxides and Cl₂, with O₂ given off, were compared with measured ones, at 298 K and with r²SCAN's harmonic modes. HSE06's were 0.06 eV off for each Cl (a root mean square; 25% of these small enthalpies), within our bar of 0.2 eV, r²SCAN's 28%, DD-PBE0's 24% and HISS's 9%. HSE06's changes between metals were off by 12% of the measured changes, within our bar of 50%. None has dispersion, which would lower these open crystals, so errors may cancel there. HSE06's gap of amorphous InGaZnO₄ is 21% under measured ones, and DD-PBE0's and HISS's are 8 to 9% over."], "members": [{"member": "cell 1, site 140 (InGa2)", "r²SCAN": 0.6, "HSE06": 0.5, "HSE06, relaxed": 0.44}, {"member": "cell 3, site 111 (InGa2)", "r²SCAN": 0.92, "HSE06": 0.85, "HSE06, relaxed": 0.81}, {"member": "cell 4, site 131 (In2Ga)", "note": "A form of it settled lower while its hops were searched.", "r²SCAN": 1.0, "HSE06": 0.83}, {"member": "cell 5, site 122 (In2Ga2)", "r²SCAN": 1.28, "HSE06": 1.2, "HSE06, relaxed": 1.14}, {"member": "cell 6, site 79 (In3Ga)", "r²SCAN": 0.27, "HSE06": 0.08, "HSE06, relaxed": 0.04}, {"member": "cell 7, site 116 (Ga3)", "note": "A form of it settled lower while its hops were searched.", "r²SCAN": 0.79, "HSE06": 0.61, "HSE06, relaxed": 0.59}, {"member": "cell 8, site 73 (In2Ga)", "r²SCAN": 0.94, "HSE06": 0.81, "HSE06, relaxed": 0.78}]}, {"quantity": "the energy of filling the same site's vacancy from ½Cl₂, from charge 0 to +1, with electrons at the conduction edge, in eV", "methods_and_checks": ["Plane-wave PAW DFT in our DFT code, in periodic amorphous cells of about 72 metal atoms that a learned potential quenched and r²SCAN relaxed. r²SCAN found the structures, and the hybrids are single points there. DD-PBE0 has 1/ε∞ of exact exchange, and HISS is a double range-separated hybrid. Each site is an O that was chosen at random, apart from its cell's others. \"HSE06, relaxed\" is no single point, but has each structure converged again in HSE06. At each charge DFT relaxed starting structures about the site. Where a first round of those gave a form of the wanted sort, with an even number of electrons, a learned potential proposed more. The lowest form of that sort was taken, which needn't be the lowest in the cell. Where hops were searched, it then settled, step by step, into any lower minimum that it reaches with its charge kept, either over less than 0.2 eV or, if that minimum is no hop away, by a way no higher than its lowest hop. The film wasn't annealed about it. At +1 it's the ion Cl⁻ at the chosen O's site, or within 2.5 Å of it. At −1, r²SCAN searched for a form that traps two further electrons on metals, of which one lies within 4.2 Å of that site or of the ion. Where there is none, or the level (+1/−1) lies over the conduction edge, it's a shallow donor as far as this search shows, and any such trap is at most metastable. Its starts had the ion at or beside its site, so that form and level are for an ion that has had no time to diffuse away. Parting into a neutral vacancy and a distant ion is often lower, and is estimated apart, where both were calculated. That adds the vacancy's formation energy to that of the added ion that is its cell's lowest in r²SCAN, with no interaction or barrier. Charge 0 wasn't searched, since all three traps of one electron that we tested gave it to the band in a larger cell. A formation energy has the Fermi level at the same method's conduction edge, counts Cl from ½Cl₂ and O from ½O₂ at rest, and has Kumagai and Oba's correction for a charge's images. A level (q/q′) is the Fermi level at which those charges' lowest forms tie. Unless they say otherwise, levels are counted from the same method's conduction edge in the perfect cell, with its atoms at rest, so a positive one is in the band. The valence edge is that cell's highest filled level, and a level under it means that the holes would rather be in the band. Two charges' forms may lie at different places, and what is calculated from both then includes the energy of that move. A site that has no such form, as one that traps nothing, has no value. At 30 sites of ten such defects in three compositions, r²SCAN's search was repeated with up to twice the starts and other random shakes. Of their 55 forms, 51 kept their energy within 0.05 eV. The other four differed by 0.3 to 0.5 eV (20 to 35% of r²SCAN's mean gap), two each way, so a search can miss a lower form. The two that fell were among the five traps beside F or Cl, so the level (+1/−1) may well be too high, there by 0.15 eV. In cells four times as large, relaxed again in r²SCAN at the lower cutoff and with no new search, 55 formation energies moved by 0.13 eV, and 39 levels by 0.12 (root mean squares; both about 9% of that gap). Those of charged added O, of two holes and of two trapped electrons moved by up to 0.5. At the same structures, 16 r²SCAN levels differed in VASP by 0.04 eV, and 47 formation energies by 0.08 (root mean squares; 3 and 6% of that gap). At 15 sites this defect's formation energy at +1 was higher there, by 0.13 eV (9%) on average, for a reason that we haven't traced. From each method's conduction edge, 27 two-electron levels of added O, and of N, F or Cl in an O's place, lay on average 0.60 eV higher in r²SCAN than in the RPA with G₀W₀'s edge, and 0.42 higher in HSE06 (20 and 14% of G₀W₀'s gap). DD-PBE0's and HISS's differed from the RPA's by 2 and 4% of it (root mean squares). No energy or level of this defect in an amorphous film was compared with a measurement, so those and their trends with composition are unchecked. In crystals, the enthalpies of making ZnCl₂, GaCl₃ and InCl₃ from their metals' oxides and Cl₂, with O₂ given off, were compared with measured ones, at 298 K and with r²SCAN's harmonic modes. HSE06's were 0.06 eV off for each Cl (a root mean square; 25% of these small enthalpies), within our bar of 0.2 eV, r²SCAN's 28%, DD-PBE0's 24% and HISS's 9%. HSE06's changes between metals were off by 12% of the measured changes, within our bar of 50%. None has dispersion, which would lower these open crystals, so errors may cancel there. HSE06's gap of amorphous InGaZnO₄ is 21% under measured ones, and DD-PBE0's and HISS's are 8 to 9% over."], "members": [{"member": "cell 1, site 140 (InGa2)", "r²SCAN": -2.02, "HSE06": -1.72, "HSE06, relaxed": -1.67}, {"member": "cell 3, site 111 (InGa2)", "r²SCAN": -2.14, "HSE06": -1.78, "HSE06, relaxed": -1.76}, {"member": "cell 4, site 131 (In2Ga)", "r²SCAN": -2.9, "HSE06": -2.45}, {"member": "cell 5, site 122 (In2Ga2)", "r²SCAN": -2.67, "HSE06": -2.35, "HSE06, relaxed": -2.27}, {"member": "cell 6, site 79 (In3Ga)", "r²SCAN": -1.15, "HSE06, relaxed": -0.66}, {"member": "cell 7, site 116 (Ga3)", "r²SCAN": -2.29, "HSE06": -1.85, "HSE06, relaxed": -1.84}, {"member": "cell 8, site 73 (In2Ga)", "r²SCAN": -2.38, "HSE06": -1.94, "HSE06, relaxed": -1.91}]}, {"quantity": "the energy of filling the same site's vacancy from ½Cl₂, from charge +2 to +1, with electrons at the conduction edge, in eV", "methods_and_checks": ["Plane-wave PAW DFT in our DFT code, in periodic amorphous cells of about 72 metal atoms that a learned potential quenched and r²SCAN relaxed. r²SCAN found the structures, and the hybrids are single points there. DD-PBE0 has 1/ε∞ of exact exchange, and HISS is a double range-separated hybrid. Each site is an O that was chosen at random, apart from its cell's others. \"HSE06, relaxed\" is no single point, but has each structure converged again in HSE06. At each charge DFT relaxed starting structures about the site. Where a first round of those gave a form of the wanted sort, with an even number of electrons, a learned potential proposed more. The lowest form of that sort was taken, which needn't be the lowest in the cell. Where hops were searched, it then settled, step by step, into any lower minimum that it reaches with its charge kept, either over less than 0.2 eV or, if that minimum is no hop away, by a way no higher than its lowest hop. The film wasn't annealed about it. At +1 it's the ion Cl⁻ at the chosen O's site, or within 2.5 Å of it. At −1, r²SCAN searched for a form that traps two further electrons on metals, of which one lies within 4.2 Å of that site or of the ion. Where there is none, or the level (+1/−1) lies over the conduction edge, it's a shallow donor as far as this search shows, and any such trap is at most metastable. Its starts had the ion at or beside its site, so that form and level are for an ion that has had no time to diffuse away. Parting into a neutral vacancy and a distant ion is often lower, and is estimated apart, where both were calculated. That adds the vacancy's formation energy to that of the added ion that is its cell's lowest in r²SCAN, with no interaction or barrier. Charge 0 wasn't searched, since all three traps of one electron that we tested gave it to the band in a larger cell. A formation energy has the Fermi level at the same method's conduction edge, counts Cl from ½Cl₂ and O from ½O₂ at rest, and has Kumagai and Oba's correction for a charge's images. A level (q/q′) is the Fermi level at which those charges' lowest forms tie. Unless they say otherwise, levels are counted from the same method's conduction edge in the perfect cell, with its atoms at rest, so a positive one is in the band. The valence edge is that cell's highest filled level, and a level under it means that the holes would rather be in the band. Two charges' forms may lie at different places, and what is calculated from both then includes the energy of that move. A site that has no such form, as one that traps nothing, has no value. At 30 sites of ten such defects in three compositions, r²SCAN's search was repeated with up to twice the starts and other random shakes. Of their 55 forms, 51 kept their energy within 0.05 eV. The other four differed by 0.3 to 0.5 eV (20 to 35% of r²SCAN's mean gap), two each way, so a search can miss a lower form. The two that fell were among the five traps beside F or Cl, so the level (+1/−1) may well be too high, there by 0.15 eV. In cells four times as large, relaxed again in r²SCAN at the lower cutoff and with no new search, 55 formation energies moved by 0.13 eV, and 39 levels by 0.12 (root mean squares; both about 9% of that gap). Those of charged added O, of two holes and of two trapped electrons moved by up to 0.5. At the same structures, 16 r²SCAN levels differed in VASP by 0.04 eV, and 47 formation energies by 0.08 (root mean squares; 3 and 6% of that gap). At 15 sites this defect's formation energy at +1 was higher there, by 0.13 eV (9%) on average, for a reason that we haven't traced. From each method's conduction edge, 27 two-electron levels of added O, and of N, F or Cl in an O's place, lay on average 0.60 eV higher in r²SCAN than in the RPA with G₀W₀'s edge, and 0.42 higher in HSE06 (20 and 14% of G₀W₀'s gap). DD-PBE0's and HISS's differed from the RPA's by 2 and 4% of it (root mean squares). No energy or level of this defect in an amorphous film was compared with a measurement, so those and their trends with composition are unchecked. In crystals, the enthalpies of making ZnCl₂, GaCl₃ and InCl₃ from their metals' oxides and Cl₂, with O₂ given off, were compared with measured ones, at 298 K and with r²SCAN's harmonic modes. HSE06's were 0.06 eV off for each Cl (a root mean square; 25% of these small enthalpies), within our bar of 0.2 eV, r²SCAN's 28%, DD-PBE0's 24% and HISS's 9%. HSE06's changes between metals were off by 12% of the measured changes, within our bar of 50%. None has dispersion, which would lower these open crystals, so errors may cancel there. HSE06's gap of amorphous InGaZnO₄ is 21% under measured ones, and DD-PBE0's and HISS's are 8 to 9% over."], "members": [{"member": "cell 1, site 140 (InGa2)", "r²SCAN": -0.93, "HSE06": -0.94, "HSE06, relaxed": -0.96}, {"member": "cell 3, site 111 (InGa2)", "r²SCAN": -1.64, "HSE06": -1.5, "HSE06, relaxed": -1.53}, {"member": "cell 4, site 131 (In2Ga)", "r²SCAN": -1.87, "HSE06": -1.83, "HSE06, relaxed": -1.89}, {"member": "cell 5, site 122 (In2Ga2)", "r²SCAN": -2.56, "HSE06": -2.54, "HSE06, relaxed": -2.56}, {"member": "cell 6, site 79 (In3Ga)", "r²SCAN": -2.23, "HSE06": -2.18, "HSE06, relaxed": -2.22}, {"member": "cell 7, site 116 (Ga3)", "r²SCAN": -1.62, "HSE06": -1.62, "HSE06, relaxed": -1.67}, {"member": "cell 8, site 73 (In2Ga)", "r²SCAN": -2.81, "HSE06": -2.74, "HSE06, relaxed": -2.78}], "agreement": {"margin": 0.05, "all methods": {"on_each_member's_sign": {"agree": 7, "disagree": 0}, "on_each_pair's_order": {"agree": 20, "disagree": 0, "too_close_to_tell": 1}}, "HSE06 against r²SCAN": {"on_each_member's_sign": {"agree": 7, "disagree": 0}, "on_each_pair's_order": {"agree": 20, "disagree": 0, "too_close_to_tell": 1}, "mean_difference": 0.0443, "mean_absolute_difference_as_percent_of_the_mean_size": 2.4, "mean_absolute_difference_in_changes_between_members_as_percent_of_their_mean_size": 7.6}, "HSE06, relaxed against r²SCAN": {"on_each_member's_sign": {"agree": 7, "disagree": 0}, "on_each_pair's_order": {"agree": 20, "disagree": 0, "too_close_to_tell": 1}, "mean_difference": 0.00714, "mean_absolute_difference_as_percent_of_the_mean_size": 1.8, "mean_absolute_difference_in_changes_between_members_as_percent_of_their_mean_size": 7.8}}}, {"quantity": "the barrier of the lowest hop found at charge +1 (Cl moves to another place), in eV"}]}